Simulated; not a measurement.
{"material": "amorphous SiO₂/largely crystalline HfO₂ with an oxide layer of Po, at 3.6×10¹⁴ cations/cm²", "family": "thinner and thicker dipole layers between amorphous silica and largely crystalline hafnia", "design": {"dopant": "Po", "codopant": null, "share": 50, "cations": 4}, "added_cations_1e14_per_cm2": {"Po": 3.63}, "method": "Learned potentials made this structure. NEP89 quenched the two films, and PET-MAD relaxed them, and then, with every mass set to 25 u, melted the middle of the stack at 5000 K, held it at 3200 K for 4.5 ps, cooled it to 1400 K in 9 ps and then to 100 K, and relaxed it. r²SCAN at 500 eV (PAW, Γ point, dipole correction) then relaxed it for up to 12 steps, towards 0.12 eV/Å. Atoms tagged 0 stayed where the potentials put them, and those tagged 2 moved as one body. The undoped stacks' and crystalline oxides' values were calculated beforehand in the DFT code, with the same PAW files. A threshold shift is the vacuum step of a blank, which is the same stack with a layer of HfO₂, less this stack's. The blank's layer has as many cations as this one. What HSE06 adds to the blank is taken from a blank with eight. No cell was tested for whether bonds still join the silica to the hafnia.", "check_against_measurements": "At this dose the method failed its check. With La, Al and Y, mean shifts from the blank were 0.165 V off, where predicting no shift gives 0.166, though the three came out in the measured order. From the stack with no layer, which wasn't the check's zero, they were 0.05 V off. The measured values were interpolated or scaled from other doses, and the other elements and quantities are unchecked at this one. No measured shift was compared for Po.", "limits": "There is no silicon channel, gate metal or fixed charge, and the layer was put at the interface by hand. The potentials have no explicit long-range electrostatics. PET-MAD's energies favour large dipoles more than r²SCAN's do, so it probably exaggerates differences between layers. The slab's free faces can set its gap. The melt's height is fixed by an assumed volume for each oxide, which the added thickness mostly repeats.", "note": "This is one small glass. Its step scatters from glass to glass by 0.6 to 1.2 V, depending on the layer, so only the mean of many is a prediction. A state's shares are as the DFT code divides it among the atoms, and another division would give other shares.", "zero_of_the_shifts": "The blank only adds HfO₂ to HfO₂, which should shift nothing, yet its vacuum step lies 0.21 ± 0.05 V from that of the stack with no layer, for an unknown cause. So the zero of these shifts is unsure by about that much, and those from the blank were mostly more negative than the measured ones.", "threshold_shift_of_all_cells_V": {"mean": -0.795, "standard_error": 0.072, "cells": 125, "mean_from_the_stack_with_no_layer": -0.567}, "r2SCAN": {"vacuum_step_hafnia_less_silica_eV": 1.948, "slab_gap_eV": 0.75, "highest_filled_state_shares": {"Si": 0.0, "O": 0.96, "Hf": 0.04, "Po": 0.0}, "lowest_empty_state_shares": {"Si": 0.03, "O": 0.46, "Hf": 0.0, "Po": 0.52}, "threshold_shift_V": -3.305, "largest_force_left_eV_per_angstrom": 0.085, "dopants": {"Po": {"effective_coordination_number": 3.82, "oxygen_bond_angstrom": 2.072, "share_of_its_oxygens_on_Si": 0.62, "share_of_its_oxygens_on_Hf": 0.5}}, "Si_O_Si_bridges": 41, "oxygens_on_one_Si": 15, "O_O_bonds": 0}, "structure_from_the_learned_potentials": {"cell_angstrom": [10.5, 10.5, 28.0], "elements": "Si Si O O O O Si Si O Si Si Si O O Si O O O O O Si Si Si O Si Si O O Si Si O Si O O O O O Si Si O O O O O O O O O O O Si O Si O O O Si O O O Si O O O O O O O O Si Si O O O O O O O O Hf Hf O Hf Hf O O Hf O O Hf Hf O O O Hf O O O O O O O Hf O O Hf Hf Hf Hf O O Hf Hf O O O Hf Hf O O O O O O Hf O O Hf Hf O O O O Hf O O Hf O O O Hf O Hf O O O O Po Po O Po O O O Po O", "tags": "010100010111011111010101011000001110111100011011101101011010000110011010122222112222222112211212121211111112222112212221112122121212211111221111111111111111", "positions_angstrom": [[0.085, 1.847, 6.239], [1.041, 8.119, 9.314], [5.733, 1.923, 8.902], [10.044, 4.562, 12.458], [9.48, 2.924, 5.608], [9.494, 8.159, 6.179], [8.336, 3.964, 6.235], [10.326, 3.301, 11.546], [6.788, 7.422, 5.949], [2.997, 3.256, 11.342], [7.702, 1.991, 12.07], [2.462, 8.768, 12.041], [6.843, 3.628, 5.66], [2.705, 3.953, 14.552], [5.009, 7.443, 11.14], [3.272, 4.684, 12.058], [6.009, 8.685, 11.612], [8.477, 10.337, 15.039], [8.656, 5.58, 6.13], [5.76, 5.555, 18.895], [0.212, 9.227, 6.53], [9.297, 5.741, 13.433], [4.4, 2.756, 8.506], [7.316, 0.535, 11.304], [8.275, 7.118, 6.611], [8.722, 7.134, 9.727], [1.453, 8.79, 10.737], [4.267, 8.167, 5.168], [3.259, 9.254, 5.918], [3.869, 7.798, 8.286], [1.657, 8.867, 5.807], [5.261, 3.991, 5.921], [5.691, 5.972, 11.297], [8.068, 5.776, 10.303], [1.661, 8.813, 13.465], [4.216, 2.88, 5.296], [3.572, 7.578, 11.863], [9.205, 3.493, 15.731], [7.098, 9.533, 10.756], [3.58, 3.265, 9.789], [1.594, 2.156, 5.69], [10.28, 0.24, 6.043], [2.362, 7.375, 8.714], [4.795, 7.806, 9.576], [3.314, 10.157, 11.954], [8.092, 7.309, 8.231], [8.453, 1.377, 9.094], [1.402, 2.9, 11.406], [7.133, 3.47, 11.484], [3.715, 9.208, 7.488], [7.118, 5.158, 11.508], [6.536, 9.704, 9.181], [5.203, 6.975, 5.847], [8.374, 8.526, 10.568], [8.313, 3.641, 7.815], [1.092, 1.385, 17.252], [7.474, 1.098, 15.058], [0.012, 2.103, 7.84], [10.333, 7.063, 9.56], [4.516, 6.73, 7.286], [3.172, 1.799, 5.967], [5.078, 5.465, 5.221], [3.427, 1.845, 7.578], [5.302, 4.523, 13.937], [9.846, 3.517, 9.977], [3.462, 0.288, 5.41], [4.916, 3.97, 7.533], [7.085, 1.621, 13.511], [7.739, 5.753, 12.852], [9.313, 2.744, 8.709], [3.737, 4.823, 13.624], [0.502, 9.185, 8.148], [8.463, 7.969, 17.156], [4.379, 4.254, 21.02], [1.903, 2.499, 22.777], [4.712, 6.004, 22.831], [9.961, 2.496, 22.832], [1.903, 6.001, 22.778], [3.281, 10.471, 16.96], [2.253, 9.382, 15.49], [3.269, 9.5, 21.304], [7.152, 9.502, 22.776], [5.857, 7.75, 22.406], [0.605, 4.246, 22.407], [4.379, 0.752, 21.02], [1.851, 7.751, 20.819], [0.604, 7.747, 22.406], [4.144, 9.274, 14.748], [8.357, 9.313, 19.212], [0.607, 0.747, 22.407], [8.52, 9.5, 21.304], [0.024, 2.781, 15.162], [7.303, 5.451, 16.687], [9.631, 0.748, 21.019], [4.134, 4.348, 18.482], [7.102, 7.747, 20.819], [9.333, 2.074, 12.039], [1.903, 9.499, 22.777], [3.115, 9.395, 19.263], [7.153, 6.002, 22.779], [2.41, 4.02, 17.123], [0.606, 5.997, 15.461], [7.393, 4.363, 18.573], [4.489, 5.219, 16.585], [5.853, 2.926, 18.28], [1.876, 7.736, 18.71], [9.489, 6.215, 16.632], [3.268, 6.003, 21.305], [5.854, 0.75, 22.407], [4.711, 9.5, 22.831], [7.149, 2.499, 22.776], [5.098, 9.663, 16.66], [9.447, 9.696, 17.422], [9.962, 5.998, 22.829], [1.852, 4.25, 20.821], [6.028, 0.662, 15.708], [8.518, 2.497, 21.305], [8.519, 5.998, 21.304], [4.709, 2.503, 22.832], [7.926, 2.533, 15.667], [3.263, 2.408, 19.157], [9.321, 4.185, 17.213], [9.629, 4.246, 21.02], [8.26, 0.735, 17.45], [3.269, 2.502, 21.304], [7.101, 0.749, 20.82], [8.257, 2.61, 19.281], [5.854, 4.251, 22.408], [1.809, 2.546, 15.822], [7.099, 4.251, 20.821], [8.782, 7.174, 14.704], [1.852, 0.752, 20.819], [9.63, 7.749, 21.017], [7.066, 7.715, 18.655], [2.632, 7.772, 16.695], [3.072, 6.029, 19.114], [6.89, 1.184, 18.742], [0.374, 6.736, 17.987], [4.38, 7.752, 21.018], [9.961, 9.497, 22.831], [2.226, 0.65, 18.685], [0.711, 9.543, 18.411], [2.437, 5.76, 15.989], [5.88, 9.922, 18.461], [8.317, 6.127, 19.133], [3.913, 2.216, 12.144], [5.757, 7.795, 16.967], [9.748, 8.741, 13.808], [5.881, 6.123, 15.404], [3.479, 6.301, 14.307], [6.964, 0.685, 7.952], [0.203, 9.108, 15.647], [10.218, 6.963, 12.775], [2.528, 0.957, 14.584], [4.253, 0.66, 13.46], [9.0, 4.803, 14.782]]}, "structure_after_r2SCAN": {"cell_angstrom": [10.5, 10.5, 28.0], "elements": "Si Si O O O O Si Si O Si Si Si O O Si O O O O O Si Si Si O Si Si O O Si Si O Si O O O O O Si Si O O O O O O O O O O O Si O Si O O O Si O O O Si O O O O O O O O Si Si O O O O O O O O Hf Hf O Hf Hf O O Hf O O Hf Hf O O O Hf O O O O O O O Hf O O Hf Hf Hf Hf O O Hf Hf O O O Hf Hf O O O O O O Hf O O Hf Hf O O O O Hf O O Hf O O O Hf O Hf O O O O Po Po O Po O O O Po O", "tags": "010100010111011111010101011000001110111100011011101101011010000110011010122222112222222112211212121211111112222112212221112122121212211111221111111111111111", "positions_angstrom": [[0.085, 1.847, 6.239], [1.049, 8.12, 9.317], [5.733, 1.923, 8.902], [10.176, 4.51, 12.384], [9.48, 2.924, 5.608], [9.494, 8.159, 6.179], [8.336, 3.964, 6.235], [10.394, 3.23, 11.508], [6.788, 7.422, 5.949], [3.041, 3.179, 11.341], [7.705, 1.992, 11.973], [2.546, 8.714, 11.992], [6.843, 3.628, 5.66], [2.91, 3.711, 14.497], [5.048, 7.395, 11.107], [3.297, 4.602, 12.057], [6.042, 8.64, 11.583], [8.52, 10.264, 14.323], [8.656, 5.58, 6.13], [6.103, 5.324, 18.756], [0.212, 9.227, 6.53], [9.427, 5.694, 13.344], [4.4, 2.756, 8.506], [7.315, 0.522, 11.226], [8.275, 7.118, 6.611], [8.755, 7.121, 9.727], [1.477, 8.788, 10.725], [4.267, 8.167, 5.168], [3.259, 9.254, 5.918], [3.869, 7.798, 8.286], [1.657, 8.867, 5.807], [5.261, 3.991, 5.921], [5.748, 5.941, 11.244], [8.109, 5.758, 10.269], [1.775, 8.722, 13.419], [4.216, 2.88, 5.296], [3.598, 7.48, 11.792], [9.4, 3.307, 15.544], [7.121, 9.504, 10.737], [3.581, 3.281, 9.762], [1.594, 2.156, 5.69], [10.28, 0.24, 6.043], [2.362, 7.375, 8.714], [4.831, 7.792, 9.544], [3.432, 10.066, 11.881], [8.092, 7.309, 8.231], [8.446, 1.372, 9.049], [1.449, 2.781, 11.358], [7.168, 3.445, 11.325], [3.715, 9.208, 7.488], [7.164, 5.115, 11.471], [6.564, 9.688, 9.152], [5.203, 6.975, 5.847], [8.41, 8.525, 10.536], [8.313, 3.641, 7.815], [1.339, 0.976, 17.054], [7.592, 0.976, 14.793], [0.012, 2.103, 7.84], [10.355, 7.048, 9.503], [4.516, 6.73, 7.286], [3.172, 1.799, 5.967], [5.078, 5.465, 5.221], [3.427, 1.845, 7.578], [5.439, 4.399, 13.775], [9.895, 3.506, 9.948], [3.462, 0.288, 5.41], [4.916, 3.97, 7.533], [7.009, 1.711, 13.386], [7.826, 5.644, 12.817], [9.313, 2.744, 8.709], [3.855, 4.695, 13.611], [0.502, 9.185, 8.148], [8.87, 7.775, 17.057], [4.786, 4.042, 20.857], [2.31, 2.286, 22.615], [5.119, 5.792, 22.669], [10.368, 2.284, 22.67], [2.31, 5.789, 22.616], [3.615, 10.384, 16.82], [2.451, 9.336, 15.441], [3.676, 9.288, 21.142], [7.558, 9.29, 22.614], [6.264, 7.538, 22.244], [1.012, 4.034, 22.244], [4.786, 0.54, 20.858], [2.258, 7.539, 20.656], [1.011, 7.535, 22.243], [4.302, 9.182, 14.572], [8.679, 9.165, 19.07], [1.014, 0.535, 22.245], [8.927, 9.287, 21.142], [0.212, 2.575, 14.992], [7.568, 5.288, 16.575], [10.038, 0.536, 20.857], [4.459, 4.125, 18.358], [7.509, 7.535, 20.656], [9.338, 2.038, 11.957], [2.31, 9.287, 22.615], [3.539, 9.192, 19.06], [7.56, 5.79, 22.616], [2.541, 3.841, 17.072], [0.832, 5.798, 15.131], [7.735, 4.13, 18.454], [4.688, 4.971, 16.471], [6.234, 2.681, 18.13], [2.294, 7.555, 18.598], [9.788, 6.008, 16.458], [3.675, 5.791, 21.142], [6.261, 0.538, 22.244], [5.118, 9.288, 22.669], [7.556, 2.287, 22.614], [5.354, 9.436, 16.537], [9.86, 9.505, 17.432], [10.369, 5.785, 22.667], [2.258, 4.038, 20.659], [6.244, 0.43, 15.525], [8.925, 2.285, 21.143], [8.926, 5.786, 21.142], [5.116, 2.291, 22.67], [8.127, 2.341, 15.491], [3.616, 2.186, 18.967], [9.604, 3.972, 17.025], [10.036, 4.034, 20.858], [8.597, 0.449, 17.133], [3.676, 2.29, 21.142], [7.508, 0.537, 20.658], [8.659, 2.36, 19.084], [6.261, 4.039, 22.245], [1.967, 2.408, 15.767], [7.506, 4.039, 20.659], [9.04, 7.014, 14.609], [2.259, 0.54, 20.657], [10.037, 7.537, 20.855], [7.418, 7.476, 18.497], [2.997, 7.728, 16.571], [3.453, 5.848, 18.935], [7.315, 0.943, 18.555], [0.965, 6.41, 17.59], [4.787, 7.54, 20.855], [10.368, 9.285, 22.669], [2.576, 0.442, 18.551], [1.084, 9.279, 18.442], [2.53, 5.658, 16.044], [6.241, 9.717, 18.256], [8.706, 5.92, 18.932], [3.985, 2.098, 12.03], [6.069, 7.572, 16.806], [9.953, 8.646, 13.708], [6.076, 5.889, 15.335], [3.621, 6.146, 14.333], [6.944, 0.687, 7.988], [0.39, 9.008, 15.582], [10.183, 6.932, 12.505], [2.686, 0.841, 14.493], [4.377, 0.555, 13.381], [9.166, 4.646, 14.651]]}, "run_times": ["melt and quench of 2 cells with the learned potential PET-MAD, 64 runs (156 atoms): 1,996 to 5,693 s each on 4 vCPUs (AMD EPYC, Intel Xeon).", "r²SCAN relaxation, 128 runs (156 atoms): 351 to 2,498 s each on 16 vCPUs (AMD EPYC, Intel Xeon).", "HSE06 single point, 4 runs (156 atoms): 860 to 1,402 s each on 16 vCPUs (AMD EPYC, Intel Xeon)."]}